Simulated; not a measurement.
{"material": "TaB on InAlAs₂(001)", "family": "metallic compounds on III–V and II–VI semiconductors", "design": {"semiconductor": "InAlAs2", "face": "(001)", "contact": "TaB"}, "name": "TaB on InAlAs₂(001)", "semiconductor": "InAlAs2", "semiconductor_face": "(001)", "contact": "TaB", "contact_structure": "relaxed from COD 2310099", "contact_space_group": "Cmcm", "spin": "none, so any magnetic order is left out", "terminating_element": null, "segregated_element": null, "method": "Periodic cells of alternating semiconductor and contact, each with two interfaces and its own orientation of the contact, which takes the strain. The learned potential PET-MAD chose each cell's endings and arrangement. Our DFT code then relaxed all but the semiconductor's middle in r²SCAN (PAW, 480 eV). A barrier joins r²SCAN's Fermi level to the bulk's HSE06 band edges through the electrostatic potential in that middle, with spin–orbit coupling in the valence edge. It and the interface energy are means of the cell's two interfaces. The interface energy is against the bulk semiconductor and the strained contact, whose strain energy is the learned potential's, at the chemical potentials given, which are in the middle of any range that is left free, and against the pure element for any added atoms. That with no reservoir has each cell at the potentials that favour it least, of those that the two crystals allow with the difference between the two mixed elements held as given. A relaxation has settled once its forces are under 0.12 eV/Å and the next step promises under 0.03 eV, or once they are under 0.35 eV/Å and two steps have gained under 0.03 eV.", "check_against_measurements": {"summary": "This method failed its comparison with measurements on such contacts. Against 47 published barriers of cleanly laid contacts on III–V crystals, nearly all pure metals and two on an antimony-covered face, it was 0.30 eV off (root mean square), and 0.19 eV too low on average. The difference between two contacts on one crystal was 0.22 eV off, which is worse than the 0.17 eV of predicting none, though the difference between two semiconductors under one metal did beat that. These compounds, the ordered alloys and interface energies are unchecked. So these values are this method's, and aren't known to be a real contact's.", "properties": {}}, "notes": ["arsenic's chemical potential is against its layers as r²SCAN relaxed them, which lie much further apart than in grey arsenic", "every interface is clean and at 0 K; the search lets the outer 3 to 4 Å of each crystal mix, which for a reactive metal can take up most or all of the contact, as that may be only 11 Å thick", "the search is short and can miss the lowest arrangement, and the barriers have no image lowering or band bending", "the k-mesh is shifted to leave out the zone's centre, so states at a band's very edge aren't sampled; a negative barrier means that the Fermi level lies in the band, and its size is rough", "VASP supplied the band edges' small steps from the k-mesh to the true extrema, and the spin–orbit shift", "the two mixed elements' chemical potentials differ as the energies of formation of InAs and AlAs do, or as nearly as the contact allows", "InAlAs₂ is an ordered crystal, which stands for the alloy with equal parts"], "caution": "Some of these results are doubtful; see the notes after them.", "electron_barrier_eV": 0.7, "hole_barrier_eV": 0.66, "hse06_band_gap_eV": 1.36, "interface_energy_J_per_m2": 2.07, "interface_energy_with_no_reservoir_J_per_m2": 2.79, "values_are": "means over the cells", "cells_without_a_result": 0, "barrier_standard_error_eV": 0.11, "barrier_standard_error_is": "from these cells' scatter", "chemical_potentials_against_the_elements_eV": {"In": -0.37, "Al": -0.85, "As": -0.37, "Ta": -0.88, "B": -0.88}, "cells": [{"contact_face": "(010)", "contact_strains_percent": [4.1, 0.2], "area_angstrom2": 86.3, "formula": "Al20As48B47In20Ta48", "electron_barrier_eV": 0.59, "hole_barrier_eV": 0.77, "interface_energy_J_per_m2": 2.06, "k_mesh": [4, 4, 1], "largest_force_eV_per_angstrom": 0.082, "relaxation_settled": true, "thickest_mixed_layer_angstrom": 0.0, "contact_atoms": 95, "contact_atoms_over_3.6_angstrom_from_the_semiconductors": 54, "structure_from_the_learned_potential": {"lattice_angstrom": [[4.156, 8.311, 0.0], [-8.311, 4.156, 0.0], [0.206, -3.203, 38.447]], "species": ["Ta", "Ta", "Ta", "Ta", "Ta", "Ta", "Ta", "Ta", "B", "B", "B", "B", "B", "B", "B", "B", "B", "B", "B", "B", "B", "B", "B", "Ta", "Ta", "Ta", "Ta", "Ta", "Ta", "Ta", "Ta", "As", "As", "As", "As", "As", "As", "In", "In", "In", "In", "As", "As", "As", "As", "As", "In", "Al", "Al", "Al", "Al", "Al", "As", "As", "As", "As", "As", "In", "In", "In", "In", "In", "As", "As", "As", "As", "As", "Al", "Al", "Al", "Al", "Al", "As", "As", "As", "As", "As", "In", "In", "In", "In", "In", "As", "As", "As", "As", "As", "Al", "Al", "Al", "Al", "Al", "As", "As", "As", "As", "As", "In", "In", "In", "In", "In", "As", "As", "As", "As", "As", "Al", "Al", "Al", "Al", "Al", "As", "As", "As", "As", "As", "As", "As", "Ta", "Ta", "Ta", "Ta", "Ta", "Ta", "Ta", "Ta", "B", "B", "B", "B", "B", "B", "B", "B", "B", "B", "B", "B", "B", "B", "B", "B", "Ta", "Ta", "Ta", "Ta", "Ta", "Ta", "Ta", "Ta", "Ta", "Ta", "Ta", "Ta", "Ta", "Ta", "Ta", "Ta", "B", "B", "B", "B", "B", "B", "B", "B", "B", "B", "B", "B", "B", "B", "B", "B", "Ta", "Ta", "Ta", "Ta", "Ta", "Ta", "Ta", "Ta"], "cartesian_positions_angstrom": [[-1.273, 5.27, -16.083], [-2.269, 8.379, -16.087], [-3.318, 11.517, -16.072], [0.841, 9.42, -16.067], [-0.225, 2.144, -16.065], [-4.368, 4.239, -16.069], [1.89, 6.272, -16.033], [-5.417, 7.392, -16.028], [-0.198, 7.339, -15.389], [-1.23, 10.463, -15.37], [0.744, 4.204, -15.36], [-3.333, 6.323, -15.366], [-2.303, 3.184, -15.338], [-4.272, 9.448, -15.344], [-6.448, 5.285, -15.338], [2.906, 8.378, -15.314], [-2.779, 9.949, -14.436], [1.372, 7.828, -14.409], [-0.746, 3.713, -14.408], [-8.007, 4.752, -14.39], [-4.91, 5.834, -14.412], [-1.761, 6.832, -14.338], [-3.839, 2.676, -14.292], [-0.706, 8.887, -13.651], [0.286, 5.79, -13.653], [-2.815, 4.783, -13.625], [-5.904, 3.711, -13.629], [-4.85, 10.976, -13.553], [-3.78, 7.862, -13.572], [-1.802, 1.638, -13.52], [-7.002, 6.825, -13.55], [-5.923, 8.9, -12.334], [-0.817, 3.861, -12.179], [-2.642, 9.867, -12.182], [1.228, 7.869, -12.154], [-7.996, 4.723, -12.2], [-4.838, 5.723, -12.214], [-2.134, 6.603, -10.792], [-2.104, 1.959, -10.488], [-2.058, 11.114, -9.828], [2.061, 6.04, -10.041], [-0.188, 6.215, -8.758], [-4.027, 2.061, -8.63], [-0.133, 2.11, -8.634], [-3.909, 6.276, -8.613], [-4.186, 10.4, -8.494], [-6.169, 5.608, -9.683], [-4.049, 4.183, -7.264], [-4.144, 8.274, -7.208], [-0.072, 0.054, -7.199], [-0.034, 4.198, -7.301], [-0.003, 8.257, -7.322], [-6.208, 4.162, -5.957], [-6.26, 8.309, -5.93], [2.021, 8.307, -5.887], [-2.039, 4.156, -5.872], [-2.048, 8.317, -5.91], [-2.078, 10.389, -4.298], [-6.233, 6.233, -4.298], [2.078, 6.233, -4.298], [-2.078, 2.078, -4.298], [-2.078, 6.233, -4.298], [-4.156, 2.078, -2.695], [-4.156, 6.233, -2.695], [-4.156, 10.389, -2.695], [0.0, 2.078, -2.695], [0.0, 6.233, -2.695], [-4.156, 4.156, -1.348], [-4.156, 8.311, -1.348], [0.0, 0.0, -1.348], [0.0, 4.156, -1.348], [0.0, 8.311, -1.348], [-6.233, 4.156, 0.0], [-6.233, 8.311, 0.0], [2.078, 8.311, 0.0], [-2.078, 4.156, 0.0], [-2.078, 8.311, 0.0], [-2.078, 10.389, 1.603], [-6.233, 6.233, 1.603], [2.078, 6.233, 1.603], [-2.078, 2.078, 1.603], [-2.078, 6.233, 1.603], [-4.156, 2.078, 3.206], [-4.156, 6.233, 3.206], [-4.156, 10.389, 3.206], [0.0, 2.078, 3.206], [0.0, 6.233, 3.206], [-4.156, 4.156, 4.554], [-4.156, 8.311, 4.554], [0.0, 0.0, 4.554], [0.0, 4.156, 4.554], [0.0, 8.311, 4.554], [-6.212, 4.129, 5.907], [-6.208, 8.274, 5.924], [2.078, 8.305, 5.896], [-2.104, 4.178, 5.923], [-2.101, 8.324, 5.908], [2.169, 6.222, 7.484], [-2.17, 2.076, 7.485], [-2.08, 10.383, 7.528], [-2.214, 6.272, 7.527], [-6.103, 6.179, 7.528], [-0.009, 6.248, 8.935], [0.006, 2.038, 8.938], [-0.058, 10.361, 9.206], [-4.099, 10.394, 9.208], [-4.157, 6.223, 9.345], [-0.0, 4.143, 10.178], [0.192, 8.206, 10.383], [-0.202, 0.08, 10.388], [-4.073, 4.007, 10.814], [-4.235, 8.44, 10.822], [1.795, 4.641, 11.652], [-1.798, 3.642, 11.649], [2.07, 8.3, 12.097], [-2.077, 10.375, 12.357], [-1.022, 7.142, 12.378], [-7.292, 5.294, 12.378], [-4.16, 6.222, 12.454], [1.139, 6.204, 13.716], [-1.144, 2.082, 13.716], [-3.095, 8.285, 13.75], [-5.222, 4.154, 13.751], [-4.181, 11.432, 13.766], [0.021, 9.317, 13.768], [-2.085, 5.15, 13.776], [-6.235, 7.29, 13.778], [-5.138, 9.348, 14.52], [-3.18, 3.09, 14.52], [-0.004, 4.142, 14.525], [-2.081, 10.374, 14.569], [-7.309, 5.189, 14.59], [-1.009, 7.248, 14.59], [2.075, 8.296, 14.622], [-4.16, 6.219, 14.623], [-3.633, 9.856, 15.529], [-4.686, 2.583, 15.532], [-0.538, 0.514, 15.534], [0.529, 7.772, 15.536], [1.561, 4.671, 15.548], [-1.57, 3.614, 15.548], [-5.724, 5.697, 15.549], [-2.596, 6.743, 15.55], [0.502, 2.59, 16.252], [-0.509, 5.695, 16.251], [-6.766, 3.625, 16.254], [-1.551, 8.817, 16.255], [-4.678, 7.786, 16.267], [-3.64, 4.655, 16.267], [2.601, 6.736, 16.269], [-2.608, 1.55, 16.269], [-0.523, 0.508, 18.088], [-3.636, 9.859, 18.084], [-4.685, 2.588, 18.084], [0.516, 7.779, 18.087], [1.559, 4.659, 18.085], [-5.72, 5.703, 18.083], [-2.598, 6.741, 18.081], [-1.563, 3.624, 18.083], [2.595, 6.738, 18.793], [-4.677, 7.778, 18.792], [-1.561, 8.822, 18.79], [-0.521, 5.699, 18.784], [0.517, 2.584, 18.786], [-6.758, 3.627, 18.792], [-3.641, 4.666, 18.789], [-2.604, 1.548, 18.79], [-4.161, 11.414, 19.858], [-3.116, 8.302, 19.853], [-0.006, 9.343, 19.855], [1.039, 6.218, 19.857], [-6.235, 7.255, 19.864], [-5.202, 4.15, 19.864], [-2.078, 5.183, 19.851], [-1.047, 2.067, 19.853], [-5.195, 9.331, 20.565], [-4.154, 6.222, 20.561], [-1.035, 7.262, 20.555], [0.008, 4.139, 20.559], [-7.277, 5.183, 20.565], [-2.08, 10.389, 20.568], [-3.13, 3.113, 20.56], [2.072, 8.299, 20.557]]}, "structure_relaxed_in_r2scan": {"lattice_angstrom": [[4.156, 8.311, 0.0], [-8.311, 4.156, 0.0], [0.203, -3.193, 38.517]], "species": ["Ta", "Ta", "Ta", "Ta", "Ta", "Ta", "Ta", "Ta", "B", "B", "B", "B", "B", "B", "B", "B", "B", "B", "B", "B", "B", "B", "B", "Ta", "Ta", "Ta", "Ta", "Ta", "Ta", "Ta", "Ta", "As", "As", "As", "As", "As", "As", "In", "In", "In", "In", "As", "As", "As", "As", "As", "In", "Al", "Al", "Al", "Al", "Al", "As", "As", "As", "As", "As", "In", "In", "In", "In", "In", "As", "As", "As", "As", "As", "Al", "Al", "Al", "Al", "Al", "As", "As", "As", "As", "As", "In", "In", "In", "In", "In", "As", "As", "As", "As", "As", "Al", "Al", "Al", "Al", "Al", "As", "As", "As", "As", "As", "In", "In", "In", "In", "In", "As", "As", "As", "As", "As", "Al", "Al", "Al", "Al", "Al", "As", "As", "As", "As", "As", "As", "As", "Ta", "Ta", "Ta", "Ta", "Ta", "Ta", "Ta", "Ta", "B", "B", "B", "B", "B", "B", "B", "B", "B", "B", "B", "B", "B", "B", "B", "B", "Ta", "Ta", "Ta", "Ta", "Ta", "Ta", "Ta", "Ta", "Ta", "Ta", "Ta", "Ta", "Ta", "Ta", "Ta", "Ta", "B", "B", "B", "B", "B", "B", "B", "B", "B", "B", "B", "B", "B", "B", "B", "B", "Ta", "Ta", "Ta", "Ta", "Ta", "Ta", "Ta", "Ta"], "cartesian_positions_angstrom": [[-1.266, 5.256, -16.138], [-2.278, 8.371, -16.147], [-3.331, 11.501, -16.136], [0.84, 9.412, -16.143], [-0.22, 2.139, -16.123], [-4.372, 4.238, -16.14], [1.879, 6.272, -16.101], [-5.407, 7.372, -16.08], [-0.215, 7.323, -15.447], [-1.229, 10.473, -15.436], [0.777, 4.204, -15.386], [-3.314, 6.321, -15.405], [-2.31, 3.16, -15.383], [-4.304, 9.426, -15.372], [-6.456, 5.282, -15.386], [2.907, 8.363, -15.375], [-2.785, 9.944, -14.518], [1.365, 7.824, -14.494], [-0.74, 3.7, -14.458], [-8.014, 4.743, -14.454], [-4.906, 5.825, -14.467], [-1.755, 6.824, -14.385], [-3.837, 2.666, -14.386], [-0.712, 8.89, -13.716], [0.298, 5.801, -13.692], [-2.822, 4.754, -13.668], [-5.902, 3.708, -13.676], [-4.862, 10.976, -13.578], [-3.785, 7.851, -13.586], [-1.8, 1.606, -13.558], [-7.001, 6.803, -13.554], [-5.928, 8.898, -12.307], [-0.851, 3.842, -12.226], [-2.605, 9.876, -12.238], [1.186, 7.887, -12.19], [-8.003, 4.692, -12.213], [-4.798, 5.666, -12.238], [-2.245, 6.965, -10.614], [-2.028, 1.809, -10.431], [-2.069, 11.125, -9.862], [2.083, 6.138, -10.05], [-0.178, 6.212, -8.748], [-4.031, 2.049, -8.656], [-0.111, 2.101, -8.581], [-3.973, 6.259, -8.556], [-4.165, 10.38, -8.47], [-6.188, 5.655, -9.763], [-4.066, 4.151, -7.262], [-4.158, 8.267, -7.176], [-0.051, 0.027, -7.18], [-0.026, 4.209, -7.285], [-0.0, 8.255, -7.321], [-6.204, 4.152, -5.927], [-6.268, 8.313, -5.901], [2.025, 8.309, -5.88], [-2.046, 4.156, -5.872], [-2.046, 8.315, -5.898], [-2.078, 10.389, -4.298], [-6.233, 6.233, -4.298], [2.078, 6.233, -4.298], [-2.078, 2.078, -4.298], [-2.078, 6.233, -4.298], [-4.156, 2.078, -2.695], [-4.156, 6.233, -2.695], [-4.156, 10.389, -2.695], [0.0, 2.078, -2.695], [0.0, 6.233, -2.695], [-4.156, 4.156, -1.348], [-4.156, 8.311, -1.348], [0.0, 0.0, -1.348], [0.0, 4.156, -1.348], [0.0, 8.311, -1.348], [-6.233, 4.156, 0.0], [-6.233, 8.311, 0.0], [2.078, 8.311, 0.0], [-2.078, 4.156, 0.0], [-2.078, 8.311, 0.0], [-2.078, 10.389, 1.603], [-6.233, 6.233, 1.603], [2.078, 6.233, 1.603], [-2.078, 2.078, 1.603], [-2.078, 6.233, 1.603], [-4.156, 2.078, 3.206], [-4.156, 6.233, 3.206], [-4.156, 10.389, 3.206], [0.0, 2.078, 3.206], [0.0, 6.233, 3.206], [-4.156, 4.156, 4.554], [-4.156, 8.311, 4.554], [0.0, 0.0, 4.554], [0.0, 4.156, 4.554], [0.0, 8.311, 4.554], [-6.213, 4.141, 5.896], [-6.209, 8.276, 5.912], [2.078, 8.31, 5.889], [-2.102, 4.189, 5.912], [-2.099, 8.323, 5.896], [2.163, 6.222, 7.474], [-2.167, 2.086, 7.473], [-2.078, 10.387, 7.511], [-2.212, 6.276, 7.529], [-6.099, 6.188, 7.527], [-0.006, 6.244, 8.925], [0.004, 2.061, 8.92], [-0.054, 10.364, 9.182], [-4.104, 10.406, 9.181], [-4.157, 6.227, 9.344], [-0.001, 4.151, 10.205], [0.187, 8.219, 10.358], [-0.196, 0.087, 10.35], [-4.122, 4.017, 10.804], [-4.195, 8.434, 10.794], [1.84, 4.639, 11.647], [-1.841, 3.658, 11.646], [2.076, 8.304, 12.127], [-2.08, 10.379, 12.358], [-1.016, 7.16, 12.33], [-7.302, 5.289, 12.329], [-4.158, 6.228, 12.453], [1.133, 6.227, 13.702], [-1.14, 2.073, 13.703], [-3.088, 8.28, 13.731], [-5.233, 4.172, 13.727], [-4.184, 11.452, 13.746], [0.026, 9.31, 13.742], [-2.065, 5.184, 13.765], [-6.252, 7.264, 13.762], [-5.151, 9.348, 14.529], [-3.164, 3.104, 14.529], [-0.003, 4.148, 14.542], [-2.08, 10.381, 14.57], [-7.294, 5.192, 14.614], [-1.023, 7.262, 14.614], [2.073, 8.304, 14.656], [-4.159, 6.225, 14.626], [-3.641, 9.865, 15.517], [-4.677, 2.586, 15.514], [-0.532, 0.507, 15.552], [0.523, 7.787, 15.552], [1.564, 4.676, 15.5], [-1.571, 3.618, 15.503], [-5.722, 5.692, 15.565], [-2.596, 6.756, 15.566], [0.503, 2.599, 16.265], [-0.512, 5.696, 16.262], [-6.762, 3.631, 16.278], [-1.556, 8.818, 16.277], [-4.678, 7.793, 16.274], [-3.64, 4.657, 16.276], [2.602, 6.74, 16.279], [-2.611, 1.552, 16.279], [-0.525, 0.506, 18.09], [-3.638, 9.866, 18.094], [-4.686, 2.594, 18.092], [0.515, 7.79, 18.091], [1.558, 4.664, 18.087], [-5.718, 5.705, 18.085], [-2.602, 6.751, 18.082], [-1.566, 3.622, 18.088], [2.59, 6.741, 18.8], [-4.678, 7.778, 18.796], [-1.566, 8.828, 18.79], [-0.524, 5.701, 18.792], [0.518, 2.584, 18.797], [-6.756, 3.631, 18.793], [-3.642, 4.672, 18.795], [-2.603, 1.555, 18.8], [-4.167, 11.417, 19.87], [-3.119, 8.305, 19.86], [-0.005, 9.349, 19.862], [1.031, 6.219, 19.857], [-6.236, 7.253, 19.867], [-5.2, 4.157, 19.875], [-2.078, 5.189, 19.86], [-1.046, 2.067, 19.861], [-5.197, 9.333, 20.57], [-4.16, 6.226, 20.574], [-1.045, 7.27, 20.563], [0.007, 4.137, 20.568], [-7.278, 5.178, 20.581], [-2.085, 10.397, 20.577], [-3.132, 3.117, 20.576], [2.072, 8.299, 20.571]]}}, {"contact_face": "(110)", "contact_strains_percent": [0.1, -1.8], "area_angstrom2": 86.3, "formula": "Al18As42B48In21Ta60", "electron_barrier_eV": 0.8, "hole_barrier_eV": 0.56, "interface_energy_J_per_m2": 2.08, "rough_electron_barriers_at_the_semiconductors_upper_and_lower_faces_from_the_field_in_its_middle_eV": [0.95, 0.66], "depth_of_the_deepest_atom_whose_bonding_differs_from_the_bulks_angstrom": 4.3, "k_mesh": [4, 4, 1], "largest_force_eV_per_angstrom": 0.107, "relaxation_settled": true, "thickest_mixed_layer_angstrom": 0.0, "contact_atoms": 108, "contact_atoms_over_3.6_angstrom_from_the_semiconductors": 80, "structure_from_the_learned_potential": {"lattice_angstrom": [[4.156, 8.311, 0.0], [-8.311, 4.156, 0.0], [3.417, -3.738, 38.244]], "species": ["Ta", "Ta", "Ta", "Ta", "Ta", "Ta", "B", "B", "B", "B", "B", "B", "B", "B", "B", "B", "B", "B", "Ta", "Ta", "Ta", "Ta", "Ta", "Ta", "Ta", "Ta", "Ta", "Ta", "Ta", "Ta", "As", "As", "As", "As", "As", "As", "In", "In", "In", "In", "In", "As", "As", "As", "As", "As", "Al", "Al", "Al", "Al", "Al", "As", "As", "As", "As", "As", "In", "In", "In", "In", "In", "As", "As", "As", "As", "As", "Al", "Al", "Al", "Al", "Al", "As", "As", "As", "As", "As", "In", "In", "In", "In", "In", "As", "As", "As", "As", "As", "Al", "Al", "Al", "Al", "Al", "As", "As", "As", "As", "As", "In", "In", "In", "In", "In", "In", "As", "As", "As", "As", "As", "Al", "Al", "Al", "As", "Ta", "Ta", "Ta", "Ta", "Ta", "Ta", "Ta", "Ta", "Ta", "Ta", "Ta", "Ta", "B", "B", "B", "B", "B", "B", "B", "B", "B", "B", "B", "B", "Ta", "Ta", "Ta", "Ta", "Ta", "Ta", "Ta", "Ta", "Ta", "Ta", "Ta", "Ta", "B", "B", "B", "B", "B", "B", "B", "B", "B", "B", "B", "B", "Ta", "Ta", "Ta", "Ta", "Ta", "Ta", "Ta", "Ta", "Ta", "Ta", "Ta", "Ta", "B", "B", "B", "B", "B", "B", "B", "B", "B", "B", "B", "B", "Ta", "Ta", "Ta", "Ta", "Ta", "Ta"], "cartesian_positions_angstrom": [[-7.447, 4.516, -16.391], [-4.676, 3.126, -16.377], [-1.908, 1.739, -16.388], [0.172, 5.896, -16.392], [-5.37, 8.665, -16.386], [-2.6, 7.284, -16.384], [-0.916, 3.716, -15.471], [-3.683, 5.114, -15.459], [-6.449, 6.495, -15.467], [-1.607, 9.266, -15.464], [-4.381, 10.656, -15.478], [1.164, 7.879, -15.467], [0.043, 2.173, -15.066], [-5.495, 4.949, -15.072], [-2.728, 3.562, -15.075], [2.123, 6.337, -15.098], [-3.421, 9.105, -15.069], [-0.651, 7.71, -15.068], [1.042, 4.176, -14.282], [-1.703, 5.572, -14.292], [-6.586, 2.814, -14.295], [-3.801, 1.399, -14.253], [-4.489, 6.972, -14.254], [-1.023, 0.05, -14.28], [-1.416, 2.77, -13.318], [-4.158, 4.164, -13.322], [-6.901, 5.556, -13.314], [0.718, 6.898, -13.334], [-4.879, 9.738, -13.334], [-2.082, 8.319, -13.335], [-3.08, 6.183, -12.166], [-5.234, 2.152, -12.169], [-0.358, 4.835, -12.13], [-2.418, 0.623, -12.113], [-5.889, 7.706, -12.113], [-7.955, 3.487, -12.131], [2.087, 6.241, -10.564], [-2.042, 9.719, -9.766], [-6.214, 5.619, -10.336], [-2.107, 6.917, -9.767], [-2.071, 2.703, -10.329], [-4.3, 10.412, -8.634], [0.011, 2.084, -8.723], [0.152, 6.221, -8.64], [-4.29, 6.2, -8.54], [0.147, 10.434, -8.548], [-4.151, 4.161, -7.176], [-4.264, 8.333, -7.242], [-0.032, 0.05, -7.31], [0.037, 4.119, -7.311], [0.112, 8.301, -7.248], [-6.271, 4.153, -5.913], [-6.278, 8.312, -5.866], [2.127, 8.313, -5.867], [-2.033, 4.159, -5.911], [-2.075, 8.312, -5.974], [-2.078, 10.389, -4.298], [-6.233, 6.233, -4.298], [2.078, 6.233, -4.298], [-2.078, 2.078, -4.298], [-2.078, 6.233, -4.298], [-4.156, 2.078, -2.695], [-4.156, 6.233, -2.695], [-4.156, 10.389, -2.695], [0.0, 2.078, -2.695], [0.0, 6.233, -2.695], [-4.156, 4.156, -1.348], [-4.156, 8.311, -1.348], [0.0, 0.0, -1.348], [0.0, 4.156, -1.348], [0.0, 8.311, -1.348], [-6.233, 4.156, 0.0], [-6.233, 8.311, 0.0], [2.078, 8.311, 0.0], [-2.078, 4.156, 0.0], [-2.078, 8.311, 0.0], [-2.078, 10.389, 1.603], [-6.233, 6.233, 1.603], [2.078, 6.233, 1.603], [-2.078, 2.078, 1.603], [-2.078, 6.233, 1.603], [-4.156, 2.078, 3.206], [-4.156, 6.233, 3.206], [-4.156, 10.389, 3.206], [0.0, 2.078, 3.206], [0.0, 6.233, 3.206], [-4.156, 4.156, 4.554], [-4.156, 8.311, 4.554], [0.0, 0.0, 4.554], [0.0, 4.156, 4.554], [0.0, 8.311, 4.554], [-6.252, 4.09, 5.931], [-6.215, 8.186, 5.85], [2.077, 8.445, 5.88], [-2.075, 4.17, 5.951], [-2.063, 8.28, 5.967], [1.38, 6.233, 6.984], [-6.701, 6.172, 7.512], [-1.438, 6.205, 7.527], [-2.041, 10.341, 7.609], [-1.373, 2.14, 7.524], [2.328, 6.03, 9.497], [-3.489, 8.9, 9.739], [-4.944, 5.852, 9.74], [0.747, 3.453, 9.924], [0.167, 8.826, 9.908], [-2.808, 2.782, 9.914], [-2.653, 6.605, 10.121], [-1.306, 11.069, 10.158], [-0.362, 5.57, 10.225], [-3.627, 12.297, 10.497], [-3.867, 4.579, 11.71], [-6.637, 5.989, 11.739], [-1.782, 8.766, 11.784], [-1.066, 3.224, 11.776], [1.03, 7.37, 11.841], [-4.485, 10.186, 11.848], [0.651, 10.11, 12.524], [1.359, 4.63, 12.568], [-4.209, 7.358, 12.589], [-1.455, 5.972, 12.651], [-2.133, 11.498, 12.689], [3.398, 8.743, 12.705], [-5.281, 5.195, 13.494], [-2.521, 3.812, 13.507], [0.254, 2.431, 13.519], [-0.437, 7.958, 13.54], [-3.2, 9.34, 13.556], [2.348, 6.582, 13.569], [-4.327, 3.62, 13.866], [-5.026, 9.158, 13.896], [-7.106, 5.028, 13.887], [-2.269, 7.783, 13.896], [-1.578, 2.254, 13.885], [0.509, 6.389, 13.908], [-6.096, 7.035, 14.766], [-3.337, 5.639, 14.78], [-0.559, 4.257, 14.78], [-1.242, 9.797, 14.801], [1.512, 8.418, 14.814], [-4.018, 11.181, 14.824], [-3.693, 8.373, 15.699], [-5.766, 4.229, 15.686], [1.847, 5.605, 15.702], [-0.23, 1.459, 15.694], [-0.926, 6.992, 15.702], [-3.003, 2.838, 15.68], [-4.767, 6.233, 16.598], [-2.684, 10.382, 16.618], [0.777, 3.462, 16.599], [2.851, 7.615, 16.62], [-1.998, 4.844, 16.602], [0.081, 9.002, 16.617], [-3.81, 4.677, 16.967], [-1.733, 8.833, 16.977], [-6.58, 6.066, 16.965], [-4.504, 10.214, 16.984], [-1.042, 3.295, 16.968], [1.036, 7.445, 16.981], [-0.726, 10.845, 17.881], [-2.808, 6.684, 17.88], [-3.498, 12.228, 17.883], [-5.577, 8.071, 17.88], [2.042, 9.459, 17.882], [-0.037, 5.3, 17.881], [-3.172, 9.419, 18.782], [-5.25, 5.265, 18.774], [2.368, 6.648, 18.784], [0.291, 2.495, 18.775], [-0.401, 8.035, 18.781], [-2.479, 3.879, 18.775], [-4.245, 7.273, 19.678], [-2.166, 11.429, 19.681], [1.297, 4.502, 19.68], [3.374, 8.658, 19.683], [-1.474, 5.887, 19.679], [0.607, 10.045, 19.679], [-3.29, 5.716, 20.044], [-1.211, 9.876, 20.046], [-6.061, 7.103, 20.046], [-3.983, 11.259, 20.049], [-0.52, 4.331, 20.047], [1.561, 8.49, 20.048], [-4.366, 3.564, 20.966], [-2.289, 7.723, 20.96], [-7.138, 4.95, 20.965], [-5.06, 9.106, 20.971], [-1.593, 2.182, 20.969], [0.481, 6.334, 20.966]]}, "structure_relaxed_in_r2scan": {"lattice_angstrom": [[4.156, 8.311, 0.0], [-8.311, 4.156, 0.0], [3.42, -3.74, 38.281]], "species": ["Ta", "Ta", "Ta", "Ta", "Ta", "Ta", "B", "B", "B", "B", "B", "B", "B", "B", "B", "B", "B", "B", "Ta", "Ta", "Ta", "Ta", "Ta", "Ta", "Ta", "Ta", "Ta", "Ta", "Ta", "Ta", "As", "As", "As", "As", "As", "As", "In", "In", "In", "In", "In", "As", "As", "As", "As", "As", "Al", "Al", "Al", "Al", "Al", "As", "As", "As", "As", "As", "In", "In", "In", "In", "In", "As", "As", "As", "As", "As", "Al", "Al", "Al", "Al", "Al", "As", "As", "As", "As", "As", "In", "In", "In", "In", "In", "As", "As", "As", "As", "As", "Al", "Al", "Al", "Al", "Al", "As", "As", "As", "As", "As", "In", "In", "In", "In", "In", "In", "As", "As", "As", "As", "As", "Al", "Al", "Al", "As", "Ta", "Ta", "Ta", "Ta", "Ta", "Ta", "Ta", "Ta", "Ta", "Ta", "Ta", "Ta", "B", "B", "B", "B", "B", "B", "B", "B", "B", "B", "B", "B", "Ta", "Ta", "Ta", "Ta", "Ta", "Ta", "Ta", "Ta", "Ta", "Ta", "Ta", "Ta", "B", "B", "B", "B", "B", "B", "B", "B", "B", "B", "B", "B", "Ta", "Ta", "Ta", "Ta", "Ta", "Ta", "Ta", "Ta", "Ta", "Ta", "Ta", "Ta", "B", "B", "B", "B", "B", "B", "B", "B", "B", "B", "B", "B", "Ta", "Ta", "Ta", "Ta", "Ta", "Ta"], "cartesian_positions_angstrom": [[-7.446, 4.513, -16.394], [-4.678, 3.12, -16.393], [-1.908, 1.737, -16.392], [0.172, 5.89, -16.401], [-5.37, 8.658, -16.393], [-2.598, 7.282, -16.4], [-0.917, 3.717, -15.484], [-3.678, 5.119, -15.482], [-6.443, 6.499, -15.479], [-1.608, 9.268, -15.491], [-4.379, 10.66, -15.494], [1.167, 7.887, -15.48], [0.048, 2.179, -15.068], [-5.486, 4.964, -15.107], [-2.725, 3.573, -15.105], [2.129, 6.347, -15.122], [-3.419, 9.113, -15.094], [-0.642, 7.72, -15.098], [1.048, 4.187, -14.294], [-1.696, 5.588, -14.306], [-6.578, 2.819, -14.308], [-3.808, 1.412, -14.258], [-4.471, 6.985, -14.254], [-1.015, 0.06, -14.284], [-1.445, 2.789, -13.308], [-4.164, 4.166, -13.323], [-6.856, 5.536, -13.295], [0.734, 6.881, -13.317], [-4.891, 9.768, -13.318], [-2.076, 8.311, -13.36], [-3.082, 6.145, -12.153], [-5.24, 2.161, -12.161], [-0.362, 4.832, -12.127], [-2.435, 0.612, -12.128], [-5.896, 7.714, -12.133], [-7.951, 3.471, -12.121], [2.077, 6.232, -10.563], [-2.065, 9.716, -9.772], [-6.197, 5.63, -10.321], [-2.092, 6.911, -9.776], [-2.101, 2.674, -10.316], [-4.318, 10.404, -8.635], [0.006, 2.079, -8.727], [0.161, 6.224, -8.639], [-4.283, 6.206, -8.535], [0.13, 10.424, -8.541], [-4.153, 4.158, -7.173], [-4.26, 8.333, -7.23], [-0.034, 0.041, -7.305], [0.037, 4.119, -7.307], [0.105, 8.296, -7.232], [-6.273, 4.154, -5.911], [-6.28, 8.313, -5.863], [2.126, 8.311, -5.864], [-2.034, 4.158, -5.911], [-2.077, 8.312, -5.962], [-2.078, 10.389, -4.298], [-6.233, 6.233, -4.298], [2.078, 6.233, -4.298], [-2.078, 2.078, -4.298], [-2.078, 6.233, -4.298], [-4.156, 2.078, -2.695], [-4.156, 6.233, -2.695], [-4.156, 10.389, -2.695], [0.0, 2.078, -2.695], [0.0, 6.233, -2.695], [-4.156, 4.156, -1.348], [-4.156, 8.311, -1.348], [0.0, 0.0, -1.348], [0.0, 4.156, -1.348], [0.0, 8.311, -1.348], [-6.233, 4.156, 0.0], [-6.233, 8.311, 0.0], [2.078, 8.311, 0.0], [-2.078, 4.156, 0.0], [-2.078, 8.311, 0.0], [-2.078, 10.389, 1.603], [-6.233, 6.233, 1.603], [2.078, 6.233, 1.603], [-2.078, 2.078, 1.603], [-2.078, 6.233, 1.603], [-4.156, 2.078, 3.206], [-4.156, 6.233, 3.206], [-4.156, 10.389, 3.206], [0.0, 2.078, 3.206], [0.0, 6.233, 3.206], [-4.156, 4.156, 4.554], [-4.156, 8.311, 4.554], [0.0, 0.0, 4.554], [0.0, 4.156, 4.554], [0.0, 8.311, 4.554], [-6.253, 4.112, 5.906], [-6.224, 8.205, 5.839], [2.077, 8.472, 5.865], [-2.075, 4.192, 5.944], [-2.072, 8.312, 5.964], [1.383, 6.27, 7.003], [-6.739, 6.186, 7.48], [-1.445, 6.241, 7.522], [-2.043, 10.378, 7.6], [-1.407, 2.16, 7.526], [2.32, 5.953, 9.484], [-3.524, 8.846, 9.796], [-4.958, 5.8, 9.674], [0.784, 3.474, 9.952], [0.131, 8.805, 9.911], [-2.807, 2.814, 9.94], [-2.672, 6.559, 10.089], [-1.304, 11.028, 10.134], [-0.339, 5.605, 10.203], [-3.624, 12.279, 10.507], [-3.883, 4.585, 11.715], [-6.649, 5.975, 11.753], [-1.778, 8.729, 11.791], [-1.045, 3.224, 11.779], [1.066, 7.354, 11.832], [-4.462, 10.186, 11.837], [0.654, 10.093, 12.507], [1.363, 4.603, 12.604], [-4.223, 7.343, 12.602], [-1.458, 5.946, 12.654], [-2.106, 11.483, 12.708], [3.388, 8.741, 12.744], [-5.274, 5.191, 13.507], [-2.518, 3.802, 13.505], [0.257, 2.425, 13.534], [-0.422, 7.942, 13.534], [-3.19, 9.326, 13.55], [2.355, 6.562, 13.566], [-4.311, 3.626, 13.876], [-5.011, 9.162, 13.892], [-7.091, 5.041, 13.898], [-2.257, 7.78, 13.899], [-1.574, 2.264, 13.892], [0.523, 6.393, 13.909], [-6.085, 7.035, 14.79], [-3.328, 5.642, 14.786], [-0.552, 4.256, 14.798], [-1.23, 9.785, 14.808], [1.522, 8.418, 14.817], [-4.01, 11.178, 14.822], [-3.684, 8.372, 15.702], [-5.759, 4.221, 15.69], [1.858, 5.599, 15.704], [-0.222, 1.459, 15.708], [-0.918, 6.987, 15.706], [-2.997, 2.837, 15.698], [-4.76, 6.231, 16.605], [-2.677, 10.378, 16.618], [0.784, 3.461, 16.608], [2.857, 7.61, 16.619], [-1.994, 4.841, 16.607], [0.089, 8.999, 16.62], [-3.806, 4.674, 16.981], [-1.729, 8.828, 16.989], [-6.574, 6.063, 16.979], [-4.499, 10.21, 16.992], [-1.038, 3.292, 16.982], [1.042, 7.441, 16.987], [-0.72, 10.844, 17.901], [-2.801, 6.686, 17.9], [-3.491, 12.227, 17.9], [-5.568, 8.073, 17.902], [2.049, 9.459, 17.901], [-0.031, 5.3, 17.898], [-3.168, 9.412, 18.794], [-5.246, 5.257, 18.784], [2.374, 6.643, 18.79], [0.296, 2.488, 18.783], [-0.396, 8.027, 18.79], [-2.477, 3.872, 18.787], [-4.239, 7.273, 19.698], [-2.16, 11.427, 19.699], [1.304, 4.503, 19.694], [3.38, 8.657, 19.698], [-1.471, 5.886, 19.698], [0.613, 10.046, 19.698], [-3.285, 5.714, 20.069], [-1.208, 9.873, 20.073], [-6.056, 7.1, 20.07], [-3.977, 11.257, 20.074], [-0.517, 4.33, 20.071], [1.566, 8.488, 20.072], [-4.361, 3.563, 20.984], [-2.286, 7.721, 20.981], [-7.132, 4.952, 20.979], [-5.052, 9.106, 20.986], [-1.587, 2.182, 20.983], [0.486, 6.336, 20.976]]}}], "notes_on_the_results": {"notes": ["in cell 1 the two interfaces together are rich in the semiconductor's anions, as the search could choose among a face's endings and add atoms; a real contact with fewer to draw on could have another barrier", "the search could add or remove atoms at the chemical potentials given, as if from a reservoir, and the interface energy includes what that gained; had the two crystals been their only source, with pure elements left over or the alloy's proportions shifted, the same cells would give 2.79 J/m², or less if those elements reacted in turn", "along (001) this ordered alloy is a stack of pure planes, and the search tried only three of each face's four endings, so which parent compound's layer meets the contact, and a surplus of up to a plane, may come from that limit or from only a slight preference"]}, "run_times": ["structure search with the learned potential PET-MAD, 8 runs (115 to 226 atoms): 433 to 1,186 s each on 16 vCPUs (AMD EPYC).", "r²SCAN relaxation in our DFT code, 2 runs (183 to 189 atoms): 215 to 379 s each on 16 vCPUs (AMD EPYC).", "r²SCAN single point in our DFT code (183 atoms): 403 s on 60 vCPUs (AMD EPYC).", "r²SCAN single point in our DFT code (189 atoms): 228 s on 60 vCPUs (AMD EPYC)."]}